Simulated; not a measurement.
{"formula": "K3SmSi2O7", "space_group": "P6_3/mcm", "property": "Bader charges", "method": {"name": "r²SCAN, with Bader's analysis of the density", "program": "our DFT code", "known_error": "In our tests on ten compounds of lanthanides with 4f in the core, our DFT code's charge on the lanthanide was 0.03 to 0.08 e higher than VASP's, and no other element's differed by more."}, "notes": ["Sites are numbered by element in the order of the structure's list, and are given only where an element's atoms differ by 0.05 e or more.", "A Bader charge is not an oxidation state: in a salt it's usually smaller, and in an alloy it also counts how the atoms share the space.", "Our own script averages the atoms' charges, and gives any maximum of the density on a bond between two like atoms of a non-metal or metalloid to those atoms.", "The remaining notes are on the crystal's structure and ground state.", "Sm is calculated as trivalent, with its 4f electrons held in the core, so their moment and levels are left out. Its PAW file is pslibrary's, regenerated with an added f projector that was set by agreement with VASP.", "Sm's empty 4f level may really lie below the conduction band, and narrow the gap.", "The gap in r²SCAN is usually too narrow, unless a real 4f level lies inside it."], "caution": "The crystal's structure or ground state is in some doubt; see the notes after the results.", "structure": {"cell": {"a": 9.992, "c": 14.511}, "sites": [["K", "2b", 0, 0, 0], ["K", "4c", "1/3", "2/3", 0.25], ["K", "12k", 0.3309, 0, 0.0888], ["Sm", "2a", 0, 0, 0.25], ["Sm", "4d", "1/3", "2/3", 0], ["Si", "12k", 0.3406, 0, 0.6435], ["O", "6g", 0.5969, 0, 0.25], ["O", "12k", 0.1783, 0, 0.6455], ["O", "24l", 0.1536, 0.4751, 0.5936]], "relaxed_in": "r²SCAN", "starting_structure": "a calculated one from the Materials Project"}, "values": {"mean_charges_e": {"K": 0.86, "Sm": 2.26, "Si": 3.31, "O": -1.63}, "charges_of_unlike_sites_e": {"O1": -1.72, "O2": -1.62, "O3": -1.62}, "mean_basin_volumes_Å3": {"K": 20.0, "Sm": 15.6, "Si": 2.8, "O": 17.5}}, "ground_state": {"method": "r²SCAN", "program": "our DFT code", "energy_above_hull_meV_per_atom": 0, "magnetic_order_without_4f_moments": "none"}, "notes_on_the_results": {"notes": ["The basins leave out 2% of the cell, where the density is under 0.001 electrons per bohr³.", "The remaining notes are on the crystal's structure and ground state.", "Learned potentials relaxed some other structures of this formula and put them higher, and DFT didn't calculate them, so one may still be lower."]}, "run_times": {"this_property": ["Our DFT code, r²SCAN single point with Bader charges (78 atoms, 48 k-points): 29 s on 16 vCPUs (AMD EPYC)."]}}